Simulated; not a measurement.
{"formula": "Nb2PdAl", "space_group": "P4/mmm", "property": "plasma frequency and Fermi velocity", "method": {"name": "r²SCAN", "program": "The DFT code and BoltzTraP2 26.3.1", "known_error": "In our tests on 28 metals, its plasma frequencies missed the measured ones by 13% in the median and were mostly too high, most of all in the magnets Fe and FeSn, at 1.7 and 2.6 times the measured."}, "notes": ["BoltzTraP2 interpolated the bands from 675 irreducible k-points. The sums over the Fermi surface are at 300 K, without spin–orbit coupling. The plasma frequency is Drude's, unscreened. All electrons are taken to have one mean free path λ, which isn't calculated. Correlations that make electrons heavier are left out."], "values": {"plasma_frequency_eV": 6.07, "rms_fermi_velocity_1e5_m_per_s": 6.1, "resistivity_times_mean_free_path_1e-16_ohm_m2": 8.74, "lowest_plasma_frequency_eV": 4.34, "highest_plasma_frequency_eV": 6.77, "resistivity_times_mean_free_path_along_best_axis_1e-16_ohm_m2": 7.17, "resistivity_times_mean_free_path_along_worst_axis_1e-16_ohm_m2": 15.6}, "structure": {"cell": {"a": 3.807, "c": 4.5}, "sites": [["Nb", "2e", 0, 0.5, 0.5], ["Pd", "1a", 0, 0, 0], ["Al", "1c", 0.5, 0.5, 0]], "relaxed_in": "r²SCAN", "starting_structure": "a calculated one from the Alexandria database"}, "ground_state": {"method": "r²SCAN", "program": "dft", "energy_above_hull_meV_per_atom": 87, "magnetic_order": "none"}, "notes_on_the_results": {"notes": ["The plasma frequency is 6.77 eV in the ab plane and 4.34 along c, with a root mean square of 6.07. On their own k-mesh, these sums have 0.62 states per eV and atom at the Fermi level.", "The resistivity times λ is 7.17 × 10⁻¹⁶ Ω m² in the ab plane and 15.6 along c, with a harmonic mean of 8.74."]}, "run_times": {"this_property": ["r²SCAN single point with band energies, 5 runs (4 atoms, 600 k-points): from 11 s (bands at 675 k-points) to 26 s (bands at 320 k-points) on 4 vCPUs (Intel Xeon), summing to 86 s.", "BoltzTraP2, band interpolation and Boltzmann transport, 3 runs (4 atoms, 4 bands): from 7 s (112 irreducible k-points) to 19 s (675 irreducible k-points) on 4 vCPUs (Intel Xeon), summing to 35 s.", "Together these used 8.1 vCPU-minutes."]}}